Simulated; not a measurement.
{"formula": "FePtTe4", "space_group": "P2/m", "property": "relaxed structure and formation energy", "method": {"name": "r²SCAN+rVV10", "program": "our DFT code", "known_error": "On layered crystals in our tests, it missed measured formation enthalpies by 0.08 eV per atom and volumes by 1.9% on average. Its competing phases and elements may have used any of our builds. Put on one zero, their energies agreed within 0.13 meV per atom in nine of ten, but about one magnetic run in fifty ended in another state."}, "notes": ["A learned potential took the relaxation's first steps, and DFT finished it. No distortion of lower symmetry was looked for, except any that an order of spins or orbitals brings, so the crystal may be unstable against one.", "The values with spin–orbit coupling rest on a further run, with no atom moved and the spins started along c. All the others leave it out. In our tests on six compounds, our DFT code and VASP differed by 0.01 eV per atom on average in the coupling's effect on the formation energy.", "The hull is built from a list of measured and predicted phases of these elements, in the same method. Most of those were relaxed by a learned potential and then loosely by DFT, which in a few left the potential's cell as it was.", "In our tests the cohesive energies of 22 transition metals missed by 0.4 eV per atom on average, and a compound carries its elements' errors in proportion.", "The states at the Fermi level are averaged over about 0.1 eV.", "A label such as Te1 counts that element's sites, in the structure's order.", "Our list of phases has no other structure of this formula, so none was compared.", "r²SCAN+rVV10 can give a metal moments that are too large, or that the real one lacks, and can choose the wrong order."], "caution": "Some of these results are doubtful; see the notes after them.", "structure": {"cell": {"a": 5.472, "b": 3.951, "c": 6.856, "beta": 89.61}, "sites": [["Fe", "1a", 0, 0, 0], ["Pt", "1f", 0, 0.5, 0.5], ["Te", "2m", 0.2534, 0, 0.3273], ["Te", "2n", 0.2472, 0.5, 0.8395]], "relaxed_in": "r²SCAN+rVV10", "before_relaxation": {"source": "a calculated one from the Alexandria database", "space_group": "P2/m", "cell": {"a": 5.516, "b": 3.924, "c": 6.864, "beta": 90.45}, "sites": [["Fe", "1a", 0, 0, 0], ["Pt", "1f", 0, 0.5, 0.5], ["Te", "2m", 0.2482, 0, 0.3185], ["Te", "2n", 0.2442, 0.5, 0.8484]]}}, "values": {"formation_energy_eV_per_atom": -0.218, "energy_above_hull_meV_per_atom": 47, "cohesive_energy_eV_per_atom": 3.73, "band_gap_eV": 0.0, "states_at_fermi_level_per_eV_per_atom": 0.4, "unenhanced_sommerfeld_coefficient_mJ_per_K2_per_mol_of_atoms": 0.94, "density_g_per_cm3": 8.53, "volume_Å3_per_atom": 24.7, "magnetic_order": "antiferromagnetic", "kind_of_order_is_decided_in_this_method": false, "net_moment_μB_per_formula_unit": 0.0, "formation_energy_with_spin_orbit_eV_per_atom": -0.207, "band_gap_with_spin_orbit_eV": 0.0, "states_at_fermi_level_with_spin_orbit_per_eV_per_atom": 0.4, "dimensions_of_bonding": 2, "is_polar": false, "nearest_neighbours_Å": {"Fe–Te": 2.63, "Pt–Te": 2.68}, "neighbours": {"Fe": "6 Te (4 at 2.63 and 2 at 2.65 Å) [FeTe₆ octahedron, angles 83 to 97°]", "Pt": "6 Te (4 at 2.68 and 2 at 2.70 Å) [PtTe₆ octahedron, angles 83 to 97°]", "Te1": "1 Fe at 2.65 Å and 2 Pt at 2.68 Å", "Te2": "2 Fe at 2.63 Å and 1 Pt at 2.70 Å"}, "shortest_distances_of_other_pairs_Å": {"Fe–Fe": 3.95, "Pt–Pt": 3.95, "Fe–Pt": 3.96}, "lowest_mixture_of_other_formulas": [{"formula": "FeTe2", "space_group": "Pnnm", "share_of_atoms": 0.5, "formation_energy_eV_per_atom": -0.103, "structure_is_from": "the Materials Project"}, {"formula": "PtTe2", "space_group": "P-3m1", "share_of_atoms": 0.5, "formation_energy_eV_per_atom": -0.427, "structure_is_from": "the Materials Project"}], "energy_above_that_mixture_meV_per_atom": 47}, "notes_on_the_results": {"notes": ["Through its 6 Te, Fe shares edges with 2 Fe and 4 Pt. Through its 6 Te, Pt shares edges with 4 Fe and 2 Pt.", "The strongest bonds, judged by their lengths, form layers, and the shortest contact between those is Te–Te at 3.55 Å.", "The formation energy is relative to ferromagnetic bcc Fe, fcc Pt and trigonal Te.", "The magnetic order is undecided, since the lowest states are too close to rank with confidence."]}, "run_times": {"relaxation_and_ground_state": ["The learned potential PET-OMat, first guess at the structure, which DFT may not use (6 atoms): 7 s on 4 vCPUs (AMD EPYC).", "Our DFT code, r²SCAN+rVV10 single point, 4 runs (6 atoms): from 9 s (200 k-points, light settings) to 31 s (210 k-points, spin-polarised, light settings) on 4 vCPUs (AMD EPYC), summing to 73 s.", "Our DFT code, r²SCAN+rVV10 single point, 22 runs (spin-polarised, light settings): from 9 s (6 atoms, 240 k-points) to 46 s (24 atoms, 60 k-points) on 16 vCPUs (AMD EPYC), summing to 5.9 min.", "Our DFT code, r²SCAN+rVV10 relaxation, 11 runs: from 13 s (6 atoms, 240 k-points, 9 steps) to 86 s (12 atoms, 360 k-points, spin-polarised, 6 steps) on 16 vCPUs (AMD EPYC), summing to 9.3 min.", "Our DFT code, r²SCAN+rVV10 single point (6 atoms, 240 k-points, spin-polarised, light settings): 21 s on 16 vCPUs (AMD EPYC).", "Our DFT code, r²SCAN+rVV10 single point with band energies (12 atoms, 300 k-points, bands at 205 k-points, spin-polarised): 56 s on 16 vCPUs (AMD EPYC).", "Our DFT code, r²SCAN+rVV10 single point with density of states (12 atoms, 75 k-points, 600-point k-mesh for the density of states, spin-polarised): 37 s on 16 vCPUs (AMD EPYC).", "Our DFT code, r²SCAN+rVV10+SOC single point with density of states (12 atoms, 75 k-points, 600-point k-mesh for the density of states): 74 s on 16 vCPUs (AMD EPYC).", "Together these used 5.0 vCPU-hours."]}}